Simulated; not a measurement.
{"material": "Mo₃Si on Cd₂SeTe(001)", "family": "semiconductors under one contact", "design": {"semiconductor": "Cd2SeTe", "face": "(001)", "contact": "Mo3Si"}, "name": "Mo₃Si on Cd₂SeTe(001)", "semiconductor": "Cd2SeTe", "semiconductor_face": "(001)", "contact": "Mo3Si", "contact_structure": "A15", "contact_space_group": "Pm-3n", "spin": "none, so any magnetic order is left out", "terminating_element": null, "segregated_element": null, "method": "Periodic cells of alternating semiconductor and contact, each with two interfaces and its own orientation of the contact, which takes the strain. The learned potential PET-MAD chose each cell's endings and arrangement. Our DFT code then relaxed all but the semiconductor's middle in r²SCAN (PAW, 480 eV). A barrier joins r²SCAN's Fermi level to the bulk's HSE06 band edges through the electrostatic potential in that middle, with spin–orbit coupling in the valence edge. It and the interface energy are means of the cell's two interfaces. The interface energy is against the bulk semiconductor and the strained contact, whose strain energy is the learned potential's, at the chemical potentials given, which are in the middle of any range that is left free, and against the pure element for any added atoms. That with no reservoir has each cell at the potentials that favour it least, of those that the two crystals allow with the difference between the two mixed elements held as given. A relaxation has settled once its forces are under 0.12 eV/Å and the next step promises under 0.03 eV, or once they are under 0.35 eV/Å and two steps have gained under 0.03 eV.", "check_against_measurements": {"summary": "The calculated electron barriers were compared with 84 published values, for cleanly laid metals and a few silicides on 16 semiconductors, and their difference between two semiconductors under one contact was 0.42 eV off (root mean square), or 0.38 eV without two partly finished cases. Diamond, SiC, GaN and ZnO were then set aside, as their barriers had been 0.6 to 1.2 eV off in separate checks of changing the contact, and on the other eleven it was 0.30 eV off, against 0.58 eV for predicting none, with barriers that were 0.16 eV too low on average, and nearly 0.4 eV on ZnS, ZnTe and CdTe. The difference between two contacts on one III–V crystal was worse than predicting none, and so was that between two nitrides or other such compounds on Si or Ge. On Ge, counting a later comparison, six of the seven contacts that were calculated under 0.35 eV measure 0.49 to 0.60. The ordered alloys, InAs, GaSb, AlSb, AlP, BP, BAs, BeTe, CdSe, the polar faces of CdS, compound contacts on any of these but Si and Ge, hole barriers, interface energies and the effect of changing the face are unchecked.", "properties": {"electron barrier": {"bar": "missed, with an error in a change of 0.42 eV, against a bar of 0.40 and 1.50 for predicting no change, once two partly finished cases are counted", "least_change_taken_as_resolved": "0.45 eV"}}, "failed": {"a barrier's change between two contacts on one III–V crystal": "an error in a change of 0.22 eV, against a bar of 0.40 and 0.17 for predicting no change", "a barrier's change between two nitrides or other such compounds on Si or Ge": "an error in a change of 0.36 eV, against a bar of 0.40 and 0.26 for predicting no change"}}, "notes": ["with one cell, the barrier is that of the arrangement found, and another search could give a different one", "every interface is clean and at 0 K; the search lets the outer 3 to 4 Å of each crystal mix, which for a reactive metal can take up most or all of the contact, as that may be only 11 Å thick", "the search is short and can miss the lowest arrangement, and the barriers have no image lowering or band bending", "the k-mesh is shifted to leave out the zone's centre, so states at a band's very edge aren't sampled; a negative barrier means that the Fermi level lies in the band, and its size is rough", "VASP supplied the band edges' small steps from the k-mesh to the true extrema, and the spin–orbit shift", "the two mixed elements' chemical potentials differ as the energies of formation of CdSe and CdTe do, or as nearly as the contact allows", "Cd₂SeTe is an ordered crystal, which stands for the alloy with equal parts", "a parent compound's calculated gap is 0.2 to 0.4 eV too narrow, so this crystal's is probably narrower than the real alloy's"], "caution": "Some of these results are doubtful; see the notes after them.", "electron_barrier_eV": 0.15, "hole_barrier_eV": 0.95, "hse06_band_gap_eV": 1.1, "interface_energy_J_per_m2": 1.63, "interface_energy_with_no_reservoir_J_per_m2": 1.97, "values_are": "means over the cells", "cells_without_a_result": 0, "barrier_standard_error_eV": 0.21, "barrier_standard_error_is": "from the difference between a cell's two interfaces", "chemical_potentials_against_the_elements_eV": {"Cd": -0.55, "Se": -0.95, "Te": -0.55, "Mo": -0.22, "Si": -0.66}, "cells": [{"contact_face": "(100)", "contact_strains_percent": [3.0, 3.0], "area_angstrom2": 101.3, "formula": "Cd40Mo80Se25Si28Te21", "electron_barrier_eV": 0.15, "hole_barrier_eV": 0.95, "interface_energy_J_per_m2": 1.63, "rough_electron_barriers_at_the_semiconductors_upper_and_lower_faces_from_the_field_in_its_middle_eV": [-0.07, 0.36], "depth_of_the_deepest_atom_whose_bonding_differs_from_the_bulks_angstrom": 4.6, "k_mesh": [4, 4, 1], "largest_force_eV_per_angstrom": 0.069, "relaxation_settled": true, "thickest_mixed_layer_angstrom": 0.0, "contact_atoms": 108, "contact_atoms_over_3.6_angstrom_from_the_semiconductors": 78, "structure_from_the_learned_potential": {"lattice_angstrom": [[-9.0, 4.501, 0.0], [-4.5, -9.002, 0.0], [-0.305, -3.008, 43.161]], "species": ["Mo", "Mo", "Mo", "Mo", "Mo", "Si", "Mo", "Mo", "Si", "Si", "Mo", "Si", "Mo", "Mo", "Mo", "Mo", "Mo", "Si", "Mo", "Mo", "Si", "Mo", "Mo", "Mo", "Si", "Mo", "Si", "Mo", "Se", "Se", "Se", "Cd", "Se", "Se", "Cd", "Cd", "Cd", "Cd", "Te", "Te", "Te", "Te", "Te", "Cd", "Cd", "Cd", "Cd", "Cd", "Se", "Se", "Se", "Se", "Se", "Cd", "Cd", "Cd", "Cd", "Cd", "Te", "Te", "Te", "Te", "Te", "Cd", "Cd", "Cd", "Cd", "Cd", "Se", "Se", "Se", "Se", "Se", "Cd", "Cd", "Cd", "Cd", "Cd", "Te", "Te", "Te", "Te", "Te", "Cd", "Cd", "Cd", "Cd", "Cd", "Se", "Se", "Se", "Se", "Se", "Cd", "Cd", "Cd", "Cd", "Cd", "Te", "Te", "Te", "Te", "Te", "Cd", "Cd", "Cd", "Cd", "Cd", "Se", "Se", "Se", "Se", "Te", "Se", "Si", "Mo", "Mo", "Mo", "Mo", "Mo", "Si", "Si", "Si", "Mo", "Mo", "Mo", "Mo", "Mo", "Mo", "Mo", "Si", "Si", "Mo", "Si", "Si", "Mo", "Mo", "Mo", "Mo", "Mo", "Mo", "Mo", "Mo", "Mo", "Mo", "Mo", "Si", "Si", "Si", "Si", "Mo", "Mo", "Mo", "Mo", "Mo", "Mo", "Mo", "Mo", "Mo", "Mo", "Mo", "Mo", "Mo", "Mo", "Mo", "Mo", "Mo", "Mo", "Mo", "Mo", "Si", "Si", "Si", "Si", "Mo", "Mo", "Mo", "Mo", "Si", "Si", "Si", "Si", "Mo", "Mo", "Mo", "Mo", "Mo", "Mo", "Mo", "Mo", "Mo", "Mo", "Mo", "Mo"], "cartesian_positions_angstrom": [[-5.548, -5.361, -17.997], [-11.162, -5.349, -17.997], [-6.625, -7.612, -17.994], [-10.022, -3.12, -17.99], [-8.902, -0.861, -17.968], [-6.089, -0.882, -17.969], [-4.402, -3.107, -17.971], [-7.762, 1.384, -17.943], [-1.594, -3.124, -17.922], [-3.837, -7.607, -17.918], [-3.282, -0.852, -17.935], [-8.346, -5.362, -17.917], [-4.954, 1.415, -16.605], [-0.484, -0.908, -16.519], [-7.232, -3.123, -16.495], [-2.74, -5.386, -16.5], [-7.213, -0.383, -15.674], [-9.488, -1.998, -15.67], [-5.033, -7.028, -15.655], [-11.666, -3.705, -15.651], [-4.981, -4.25, -15.668], [-5.02, -1.479, -15.653], [-2.76, -2.598, -15.644], [-9.479, 0.74, -15.631], [-2.725, 0.325, -15.648], [-9.537, -4.767, -15.655], [-7.181, 2.517, -15.642], [-7.169, -5.977, -15.629], [-4.509, -8.979, -14.099], [-7.756, -4.149, -13.981], [-2.233, -4.392, -13.881], [-4.91, 1.868, -13.771], [-7.807, 1.167, -13.696], [-3.392, -0.92, -13.713], [-6.614, -1.7, -13.04], [-10.975, -2.786, -12.973], [-6.252, -6.62, -12.876], [-2.236, -2.61, -11.692], [-8.894, -2.117, -11.146], [-8.7, -6.801, -11.117], [-4.18, -6.774, -11.016], [-4.835, -2.364, -10.821], [-8.752, 2.335, -10.752], [-8.983, -4.422, -9.486], [-4.521, 0.012, -9.317], [-9.025, 0.01, -9.238], [-4.517, -8.917, -9.17], [-4.571, -4.667, -9.186], [-11.158, -4.482, -7.838], [-2.282, -4.505, -7.787], [-6.838, -4.528, -7.81], [-6.742, -0.002, -7.793], [-2.298, 0.016, -7.79], [-6.75, 2.25, -6.324], [-11.251, -2.25, -6.324], [-6.75, -6.751, -6.324], [-6.75, -2.25, -6.324], [-2.25, -2.25, -6.324], [-4.5, 2.25, -4.631], [-9.0, -2.25, -4.631], [-4.5, -6.751, -4.631], [-4.5, -2.25, -4.631], [-9.0, 2.25, -4.631], [-9.0, -4.501, -2.94], [-9.0, 0.0, -2.94], [-4.5, -4.501, -2.94], [-4.5, 0.0, -2.94], [0.0, 0.0, -2.94], [-11.251, -4.501, -1.47], [-2.25, -4.501, -1.47], [-6.75, -4.501, -1.47], [-6.75, 0.0, -1.47], [-2.25, 0.0, -1.47], [-6.75, 2.25, 0.0], [-11.251, -2.25, 0.0], [-6.75, -6.751, 0.0], [-6.75, -2.25, 0.0], [-2.25, -2.25, 0.0], [-4.5, 2.25, 1.693], [-9.0, -2.25, 1.693], [-4.5, -6.751, 1.693], [-4.5, -2.25, 1.693], [-9.0, 2.25, 1.693], [-9.0, -4.501, 3.384], [-9.0, 0.0, 3.384], [-4.5, -4.501, 3.384], [-4.5, 0.0, 3.384], [0.0, 0.0, 3.384], [-11.251, -4.501, 4.854], [-2.25, -4.501, 4.854], [-6.75, -4.501, 4.854], [-6.75, 0.0, 4.854], [-2.25, 0.0, 4.854], [-6.75, 2.25, 6.324], [-11.251, -2.25, 6.324], [-6.75, -6.751, 6.324], [-6.75, -2.25, 6.324], [-2.25, -2.25, 6.324], [-4.497, 2.278, 8.035], [-8.973, -2.256, 8.001], [-4.554, -6.669, 8.186], [-4.499, -2.525, 8.012], [-9.0, 2.179, 7.997], [-0.541, -0.048, 9.535], [-8.196, -4.437, 9.606], [-9.112, 0.029, 9.738], [-4.58, -0.185, 9.465], [-4.475, -5.479, 10.745], [-2.37, -1.28, 11.11], [-10.697, -1.469, 11.181], [-6.314, -3.335, 11.178], [-6.828, 0.659, 11.224], [-7.872, -6.835, 11.585], [-12.368, -4.762, 11.718], [-7.527, -0.53, 13.309], [-0.784, -1.048, 13.288], [-2.988, 0.047, 13.309], [-7.479, 2.304, 13.306], [-5.268, 1.219, 13.335], [-5.201, -4.385, 13.353], [-9.71, -4.899, 13.377], [-5.219, -7.147, 13.369], [-3.008, -2.748, 13.352], [-3.037, -5.46, 13.358], [-9.696, -2.175, 13.4], [-7.553, -3.232, 13.404], [-12.023, -3.856, 14.184], [-7.489, -6.09, 14.233], [-9.739, 0.661, 14.267], [-5.252, -1.595, 14.28], [-10.895, -1.619, 15.63], [-8.628, 2.901, 15.603], [-5.829, -8.389, 15.63], [-6.39, -3.864, 15.639], [-4.129, 0.654, 15.631], [-10.342, -6.137, 15.639], [-6.96, 0.609, 15.651], [-2.454, -1.621, 15.674], [-8.088, -1.636, 15.698], [-3.585, -3.879, 15.682], [-4.7, -6.121, 15.682], [-9.218, -3.876, 15.718], [-7.515, -6.12, 16.76], [-5.263, -1.61, 16.741], [-12.023, -3.872, 16.74], [-9.76, 0.642, 16.74], [-9.78, -5.012, 18.049], [-7.514, -0.484, 18.046], [-5.273, -7.258, 18.037], [-3.014, -2.739, 18.047], [-7.515, -3.31, 18.043], [-5.268, 1.188, 18.021], [-3.015, -5.561, 18.035], [-0.765, -1.06, 18.02], [-9.776, -2.179, 18.042], [-7.525, 2.315, 18.017], [-5.274, -4.431, 18.039], [-3.021, 0.068, 18.026], [-7.518, -6.125, 19.218], [-5.267, -1.62, 19.225], [-12.022, -3.873, 19.211], [-9.768, 0.631, 19.226], [-10.335, -6.124, 20.43], [-8.084, -1.622, 20.432], [-5.833, -8.374, 20.429], [-3.582, -3.872, 20.431], [-9.21, -3.873, 20.432], [-6.959, 0.628, 20.43], [-4.707, -6.124, 20.428], [-2.456, -1.623, 20.43], [-6.395, -3.874, 20.436], [-4.145, 0.633, 20.425], [-10.897, -1.619, 20.44], [-8.643, 2.883, 20.424], [-7.522, -6.126, 21.649], [-5.269, -1.624, 21.633], [-12.019, -3.87, 21.644], [-9.768, 0.631, 21.648], [-9.771, -4.991, 22.812], [-7.528, -0.505, 22.819], [-5.268, -7.241, 22.81], [-3.023, -2.759, 22.82], [-7.521, -3.312, 22.829], [-5.272, 1.184, 22.829], [-3.018, -5.559, 22.841], [-0.767, -1.06, 22.832], [-9.775, -2.182, 22.841], [-7.526, 2.322, 22.83], [-5.274, -4.435, 22.829], [-3.029, 0.062, 22.827], [-7.533, -6.143, 24.12], [-5.27, -1.619, 24.103], [-12.029, -3.872, 24.124], [-9.771, 0.627, 24.12]]}, "structure_relaxed_in_r2scan": {"lattice_angstrom": [[-9.0, 4.501, 0.0], [-4.5, -9.002, 0.0], [-0.296, -3.004, 43.155]], "species": ["Mo", "Mo", "Mo", "Mo", "Mo", "Si", "Mo", "Mo", "Si", "Si", "Mo", "Si", "Mo", "Mo", "Mo", "Mo", "Mo", "Si", "Mo", "Mo", "Si", "Mo", "Mo", "Mo", "Si", "Mo", "Si", "Mo", "Se", "Se", "Se", "Cd", "Se", "Se", "Cd", "Cd", "Cd", "Cd", "Te", "Te", "Te", "Te", "Te", "Cd", "Cd", "Cd", "Cd", "Cd", "Se", "Se", "Se", "Se", "Se", "Cd", "Cd", "Cd", "Cd", "Cd", "Te", "Te", "Te", "Te", "Te", "Cd", "Cd", "Cd", "Cd", "Cd", "Se", "Se", "Se", "Se", "Se", "Cd", "Cd", "Cd", "Cd", "Cd", "Te", "Te", "Te", "Te", "Te", "Cd", "Cd", "Cd", "Cd", "Cd", "Se", "Se", "Se", "Se", "Se", "Cd", "Cd", "Cd", "Cd", "Cd", "Te", "Te", "Te", "Te", "Te", "Cd", "Cd", "Cd", "Cd", "Cd", "Se", "Se", "Se", "Se", "Te", "Se", "Si", "Mo", "Mo", "Mo", "Mo", "Mo", "Si", "Si", "Si", "Mo", "Mo", "Mo", "Mo", "Mo", "Mo", "Mo", "Si", "Si", "Mo", "Si", "Si", "Mo", "Mo", "Mo", "Mo", "Mo", "Mo", "Mo", "Mo", "Mo", "Mo", "Mo", "Si", "Si", "Si", "Si", "Mo", "Mo", "Mo", "Mo", "Mo", "Mo", "Mo", "Mo", "Mo", "Mo", "Mo", "Mo", "Mo", "Mo", "Mo", "Mo", "Mo", "Mo", "Mo", "Mo", "Si", "Si", "Si", "Si", "Mo", "Mo", "Mo", "Mo", "Si", "Si", "Si", "Si", "Mo", "Mo", "Mo", "Mo", "Mo", "Mo", "Mo", "Mo", "Mo", "Mo", "Mo", "Mo"], "cartesian_positions_angstrom": [[-5.565, -5.356, -18.0], [-11.188, -5.35, -18.016], [-6.642, -7.616, -18.017], [-10.039, -3.115, -18.006], [-8.901, -0.859, -17.995], [-6.111, -0.879, -17.966], [-4.434, -3.094, -17.985], [-7.8, 1.396, -17.984], [-1.625, -3.144, -17.922], [-3.864, -7.63, -17.961], [-3.284, -0.855, -17.981], [-8.356, -5.344, -17.952], [-4.962, 1.445, -16.612], [-0.476, -0.894, -16.499], [-7.245, -3.136, -16.439], [-2.752, -5.38, -16.542], [-7.23, -0.368, -15.696], [-9.503, -1.981, -15.715], [-5.03, -7.01, -15.676], [-11.672, -3.711, -15.681], [-4.972, -4.243, -15.704], [-5.023, -1.45, -15.68], [-2.784, -2.618, -15.634], [-9.515, 0.749, -15.632], [-2.743, 0.299, -15.699], [-9.579, -4.798, -15.671], [-7.214, 2.486, -15.678], [-7.176, -6.019, -15.654], [-4.512, -8.934, -14.073], [-7.789, -4.225, -13.964], [-2.213, -4.304, -13.756], [-4.999, 1.909, -13.734], [-7.819, 1.201, -13.72], [-3.355, -0.864, -13.758], [-6.616, -1.741, -13.123], [-10.993, -2.62, -13.065], [-6.176, -6.584, -12.894], [-2.204, -2.582, -11.672], [-8.883, -2.1, -11.185], [-8.621, -6.78, -11.11], [-4.138, -6.715, -10.987], [-4.833, -2.328, -10.845], [-8.716, 2.364, -10.718], [-8.983, -4.395, -9.494], [-4.52, 0.029, -9.32], [-9.013, 0.018, -9.249], [-4.515, -8.877, -9.16], [-4.564, -4.602, -9.169], [-11.144, -4.473, -7.827], [-2.267, -4.502, -7.778], [-6.837, -4.521, -7.8], [-6.736, -0.001, -7.784], [-2.298, 0.022, -7.78], [-6.75, 2.25, -6.324], [-11.251, -2.25, -6.324], [-6.75, -6.751, -6.324], [-6.75, -2.25, -6.324], [-2.25, -2.25, -6.324], [-4.5, 2.25, -4.631], [-9.0, -2.25, -4.631], [-4.5, -6.751, -4.631], [-4.5, -2.25, -4.631], [-9.0, 2.25, -4.631], [-9.0, -4.501, -2.94], [-9.0, 0.0, -2.94], [-4.5, -4.501, -2.94], [-4.5, 0.0, -2.94], [0.0, 0.0, -2.94], [-11.251, -4.501, -1.47], [-2.25, -4.501, -1.47], [-6.75, -4.501, -1.47], [-6.75, 0.0, -1.47], [-2.25, 0.0, -1.47], [-6.75, 2.25, 0.0], [-11.251, -2.25, 0.0], [-6.75, -6.751, 0.0], [-6.75, -2.25, 0.0], [-2.25, -2.25, 0.0], [-4.5, 2.25, 1.693], [-9.0, -2.25, 1.693], [-4.5, -6.751, 1.693], [-4.5, -2.25, 1.693], [-9.0, 2.25, 1.693], [-9.0, -4.501, 3.384], [-9.0, 0.0, 3.384], [-4.5, -4.501, 3.384], [-4.5, 0.0, 3.384], [0.0, 0.0, 3.384], [-11.251, -4.501, 4.854], [-2.25, -4.501, 4.854], [-6.75, -4.501, 4.854], [-6.75, 0.0, 4.854], [-2.25, 0.0, 4.854], [-6.75, 2.25, 6.324], [-11.251, -2.25, 6.324], [-6.75, -6.751, 6.324], [-6.75, -2.25, 6.324], [-2.25, -2.25, 6.324], [-4.517, 2.287, 8.036], [-8.978, -2.254, 7.993], [-4.562, -6.693, 8.19], [-4.494, -2.482, 8.029], [-9.002, 2.19, 8.005], [-0.6, -0.06, 9.583], [-8.205, -4.444, 9.601], [-9.204, 0.036, 9.75], [-4.596, -0.164, 9.547], [-4.454, -5.344, 10.71], [-2.383, -1.424, 11.193], [-10.734, -1.527, 11.165], [-6.364, -3.31, 11.149], [-6.904, 0.585, 11.288], [-7.844, -6.93, 11.565], [-12.395, -4.779, 11.739], [-7.551, -0.556, 13.342], [-0.801, -1.09, 13.309], [-3.006, -0.001, 13.335], [-7.5, 2.272, 13.318], [-5.28, 1.198, 13.329], [-5.224, -4.405, 13.37], [-9.734, -4.927, 13.426], [-5.245, -7.148, 13.41], [-3.035, -2.778, 13.38], [-3.089, -5.475, 13.366], [-9.7, -2.213, 13.428], [-7.605, -3.244, 13.427], [-12.048, -3.889, 14.191], [-7.532, -6.107, 14.232], [-9.776, 0.623, 14.272], [-5.276, -1.626, 14.287], [-10.91, -1.623, 15.639], [-8.64, 2.887, 15.626], [-5.858, -8.411, 15.662], [-6.414, -3.874, 15.651], [-4.149, 0.655, 15.633], [-10.361, -6.159, 15.669], [-6.978, 0.594, 15.678], [-2.474, -1.63, 15.703], [-8.099, -1.634, 15.746], [-3.604, -3.884, 15.708], [-4.718, -6.125, 15.715], [-9.242, -3.883, 15.753], [-7.523, -6.129, 16.757], [-5.269, -1.613, 16.727], [-12.046, -3.87, 16.734], [-9.781, 0.642, 16.732], [-9.791, -5.016, 18.06], [-7.535, -0.491, 18.067], [-5.29, -7.262, 18.05], [-3.03, -2.75, 18.065], [-7.526, -3.312, 18.066], [-5.286, 1.178, 18.037], [-3.032, -5.563, 18.051], [-0.785, -1.068, 18.042], [-9.792, -2.184, 18.061], [-7.537, 2.307, 18.038], [-5.292, -4.432, 18.059], [-3.034, 0.059, 18.038], [-7.534, -6.127, 19.219], [-5.281, -1.621, 19.223], [-12.036, -3.874, 19.208], [-9.784, 0.633, 19.222], [-10.348, -6.128, 20.423], [-8.099, -1.629, 20.429], [-5.846, -8.374, 20.425], [-3.599, -3.879, 20.428], [-9.222, -3.874, 20.435], [-6.97, 0.633, 20.432], [-4.725, -6.121, 20.432], [-2.467, -1.617, 20.431], [-6.418, -3.887, 20.44], [-4.154, 0.639, 20.421], [-10.915, -1.632, 20.438], [-8.656, 2.881, 20.421], [-7.534, -6.127, 21.664], [-5.29, -1.633, 21.625], [-12.039, -3.878, 21.642], [-9.79, 0.62, 21.647], [-9.786, -5.007, 22.802], [-7.541, -0.497, 22.798], [-5.291, -7.252, 22.806], [-3.03, -2.751, 22.796], [-7.535, -3.307, 22.815], [-5.286, 1.176, 22.802], [-3.034, -5.564, 22.82], [-0.779, -1.058, 22.802], [-9.79, -2.187, 22.82], [-7.537, 2.322, 22.801], [-5.281, -4.432, 22.813], [-3.045, 0.058, 22.804], [-7.534, -6.129, 24.138], [-5.286, -1.627, 24.099], [-12.046, -3.88, 24.129], [-9.794, 0.607, 24.125]]}}], "notes_on_the_results": {"notes": ["in cell 1 the two interfaces together are rich in the semiconductor's anions, as the search could choose among a face's endings and add atoms; a real contact with fewer to draw on could have another barrier", "at electron barriers under 0.14 eV the Fermi level is inside r²SCAN's own conduction band, whose electrons may hold the barrier up", "the search could add or remove atoms at the chemical potentials given, as if from a reservoir, and the interface energy includes what that gained; had the two crystals been their only source, with pure elements left over or the alloy's proportions shifted, the same cells would give 1.97 J/m², or less if those elements reacted in turn", "along (001) this ordered alloy is a stack of pure planes, and the search tried only three of each face's four endings, so which parent compound's layer meets the contact, and a surplus of up to a plane, may come from that limit or from only a slight preference"]}, "run_times": ["structure search with the learned potential PET-MAD (194 atoms): 2,023 s on 16 vCPUs (AMD EPYC).", "r²SCAN relaxation in our DFT code (194 atoms): 889 s on 60 vCPUs (AMD EPYC).", "r²SCAN single point in our DFT code (194 atoms): 3,077 s on 60 vCPUs (Intel Xeon)."]}